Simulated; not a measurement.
{"formula": "HgCd3Cl8", "space_group": "R-3m", "property": "point defect", "of": {"defect": "Y on Cd's site"}, "method": {"name": "HSE06 supercell at one k-point, with the atoms held where r²SCAN+rVV10 left them after a search in PBEsol, and corrected for its size", "program": "VASP 6.6.1, with our DFT code for the band gap and the permittivities, and pydefect 0.10.1 for the correction"}, "notes": ["Charges from +1 to −1 were calculated, in a supercell of 48 atoms whose images lie 10.6 Å apart. There, at one mean-value k-point, away from Γ, VASP relaxed twelve defect structures with PBEsol, and then, with r²SCAN+rVV10, the best at each charge that the defect held. A relaxation stops, often at its first step in the second functional, once it is predicted to gain under 4 meV more in the first or 8 meV in the second, and that gain is counted. One that runs out of steps may have up to 50 meV left. The size correction (after Kumagai and Oba) uses a static permittivity of 4.0 to 8.5 by axis.", "This Y has its usual valence at a charge of +1, so at −1 the last electrons may be trapped on the host's atoms beside it. Only the nearest neighbours are listed, so longer bonds may be left out.", "The remaining notes are on the crystal's structure and ground state.", "The gap of a halide in r²SCAN+rVV10 is typically 25 to 35% too narrow, by our tests."], "caution": "Some of these results are doubtful; see the notes after them.", "structure": {"cell": {"a": 7.7, "c": 17.432}, "sites": [["Hg", "3a", 0, 0, 0], ["Cd", "9e", 0.5, 0, 0], ["Cl", "6c", 0, 0, 0.2511], ["Cl", "18h", 0.1641, 0.8359, 0.5838]], "relaxed_in": "r²SCAN+rVV10", "starting_structure": "a calculated one from the Alexandria database"}, "values": {"host_band_gap_eV": 3.78, "stable_charges": null, "transition_levels": [{"charges": "+1/-1", "above_valence_band_eV": null, "below_conduction_band_eV": null}]}, "ground_state": {"method": "r²SCAN+rVV10", "program": "our DFT code", "energy_above_hull_meV_per_atom": 8, "magnetic_order": "none"}, "notes_on_the_results": {"notes": ["VASP then ran HSE06 on four of the defect's structures and on the perfect cell, with the atoms held. Those are the states that were stable in r²SCAN or might become so, and the hybrid hasn't tested any other charge. The valence-band top is the perfect cell's highest level, moved by r²SCAN's step from its k-point to the true top, and the gap of 3.8 eV is HSE06's by our DFT code. These values leave out spin–orbit coupling, which narrows the ground state's gap by 0.04 eV.", "As the Fermi level rises through the gap, the defect's charge seems to go from +1 to −1. (+1/−1) isn't settled: at a charge of 0, the study in r²SCAN, with self-interaction taken out, traps its electron, and the hybrid binds it less than that study does, and by under 0.6 eV if at all, on a structure from that study. Whatever that state's energy, the charges +1 and −1 cross 3.19 eV above the valence-band top and 0.59 eV below the conduction-band bottom, so the donor level is at least that deep. The charge of −1 may not be stable at all, since the state at a charge of 0 may lie lower.", "Counting from the valence-band top, the study from r²SCAN+rVV10's energies, in the same gap, has (+1/0) at 2.69 eV; (0/−1) unsettled at 3.45 eV. That study's energy at a charge of 0 isn't plain r²SCAN's, whose self-interaction tends to spread a carrier. The trapped electron's energy is taken from its orbital, as calculated in the same structure without that carrier. Not all of that study's levels are settled.", "At a charge of +1, it has 6 Cl at 2.65 Å, where Cd had 6 Cl at 2.64 Å. At a charge of −1, it has 6 Cl at 2.61 to 2.81 Å and 1 Hg at 3.08 Å, where Cd had 6 Cl at 2.64 Å, and lies 0.3 Å off the site, and 2 Cl atoms have moved 0.7 to 0.8 Å off their sites.", "With self-interaction taken out, the study in r²SCAN traps an electron 1.09 eV from the conduction-band bottom, at a charge of 0. Methods can differ by half an eV or more on such a carrier, even on one structure.", "These further numbers aren't settled. A state at a charge of 0 isn't counted, since a carrier is bound less than in r²SCAN with its self-interaction taken out. If it is counted, then by HSE06's own states, at +1, 0 and −1, the metastable (+1/0) lies 0.48 eV below the conduction-band bottom.", "HSE06 often makes so wide a gap too narrow, by a few tenths of an eV or, in the widest, by over 2 eV, so levels may lie further from one edge or both than is given, and one just inside the true gap may be missed."], "on_the_method": {"known_error": "Twenty donors' levels were 0.13 eV from measured ones on average, but the eight deeper than 0.1 eV were 0.3 off and the worst 1.2."}}, "run_times": {"this_property": ["Our DFT code, r²SCAN single point, 2 runs (12 atoms): 9 s (50 k-points) and 17 s (5×5×5 k-mesh) on 4 vCPUs (Intel Xeon).", "Our DFT code, r²SCAN single point with band energies, 3 runs (12 atoms): from 5 s (50 k-points, bands at 4 k-points) to 10 s (50 k-points, bands at 49 k-points) on 4 vCPUs, summing to 23 s.", "Our DFT code, HSE06 single point with band energies (12 atoms, 50 k-points, bands at 1 k-point): 35 s on 16 vCPUs (AMD EPYC).", "Our DFT code, r²SCAN DFPT Γ-point phonons, permittivity and Born charges with their ground state (12 atoms, 4×4×4 k-mesh, further k-points of its own for the field's response): 29 s on 16 vCPUs (AMD EPYC).", "pydefect, finite-size charge corrections, 17 runs: 2 to 3 s each on 4 vCPUs, summing to 38 s.", "Its runs, timed or not, include those on the perfect crystal, and the semilocal search for the defect's structures."]}}